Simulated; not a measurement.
{"formula": "Rb2LiPbF6", "space_group": "R-3m", "property": "band gap", "method": {"name": "HSE06, without phonons or spin–orbit coupling, but for the values that name the coupling", "program": "dft", "known_error": "In our tests on 150 semiconductors to which it gave 1 to 4 eV, HSE06 missed the measured gap by 0.3 eV on average, and was up to about 1 eV too narrow in ionic ones."}, "notes": ["HSE06's band edges were sought on its k-mesh, at points where the ground state's bands lie at or near their edges, and where its own levels pointed to a narrower gap. So a place that symmetry doesn't fix is usually taken from those bands, and is only rough.", "The change that spin–orbit coupling makes to the gap is from HSE06 made self-consistent with it.", "Coordinates of k are in the reciprocal axes of the conventional cell."], "values": {"band_gap_eV": 2.68, "gap_type": "indirect", "valence_top_at": "near k = (0.33, 0.33, 0)", "conduction_bottom_at": "zone-boundary point k = (0, 0, 1.5)", "least_direct_gap_eV": 2.78, "least_direct_gap_at": "zone-boundary point k = (0, 0, 1.5)", "band_gap_with_spin_orbit_eV": 2.69, "least_direct_gap_with_spin_orbit_eV": 2.78}, "structure": {"cell": {"a": 6.143, "c": 32.474}, "sites": [["Rb", "6c", 0, 0, 0.1188], ["Rb", "6c", 0, 0, 0.2728], ["Li", "6c", 0, 0, 0.3937], ["Pb", "3a", 0, 0, 0], ["Pb", "3b", 0, 0, 0.5], ["F", "18h", 0.1638, 0.8362, 0.6168], ["F", "18h", 0.1607, 0.8393, 0.4638]], "relaxed_in": "r²SCAN", "starting_structure": "a calculated one from the Open Quantum Materials Database"}, "ground_state": {"method": "r²SCAN", "program": "dft", "energy_above_hull_meV_per_atom": 43, "band_gap_eV": 1.71, "band_gap_with_spin_orbit_eV": 1.71, "magnetic_order": "none"}, "run_times": {"this_property": ["HSE06 single point with band energies, 2 runs (20 atoms): 11 s (32 k-points, bands at 1 k-point) and 26 s (16 k-points, bands at 2 k-points) on 16 vCPUs.", "HSE06+SOC single point with band energies (20 atoms, 16 k-points, bands at 2 k-points): 2.1 min on 32 vCPUs (Intel Xeon).", "Together these used 78 vCPU-minutes."]}}